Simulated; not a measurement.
{"formula": "CuAlSeS", "space_group": "Cc", "property": "shifts of the vibrations at Γ with pressure", "method": {"name": "harmonic modes at Γ, from force constants by perturbation theory in r²SCAN, in cells with 2% less and more volume, with the shape and atoms relaxed", "program": "The DFT code, with our own scripts for the modes and their slopes", "known_error": "In our tests on 14 insulators without moments, half of 62 measured slopes, all under 10 cm⁻¹ per GPa, were met within 0.4, and nine in ten within 1.1."}, "notes": ["A Grüneisen parameter is −d ln ν/d ln V, and a slope is that times the frequency over the bulk modulus, both at zero pressure and 0 K.", "In our tests, two codes' Grüneisen parameters differed by up to 0.15 for lines above 170 cm⁻¹, and mostly by up to 0.4 for those from 90 to 150, and none under 90 was compared. For a line near 90 cm⁻¹ that pressure softens fast, they were −5.9 and −4.4.", "Polar modes are taken at their transverse frequencies.", "The cell's angles change too, so the axes' changes needn't add up to the volume's.", "The remaining notes are on the crystal's structure and ground state.", "r²SCAN puts Cu's and Ag's filled d levels too high, so such a compound's gap is typically 0.6 to 1.1 eV too narrow, and can close."], "structure": {"cell": {"a": 7.699, "b": 7.698, "c": 6.584, "beta": 125.29}, "sites": [["Cu", "4a", 0, 0.1403, 0], ["Al", "4a", 0.0209, 0.3812, 0.5003], ["Se", "4a", 0.1401, 0.1245, 0.7501], ["S", "4a", 0.1361, 0.3801, 0.2506]], "relaxed_in": "r²SCAN", "starting_structure": "a calculated one from the Open Quantum Materials Database"}, "values": {"highest_mode_slope_cm-1_per_GPa": 8.1, "highest_mode_gruneisen_parameter": 1.5, "least_gruneisen_parameter_of_modes_from_50_cm-1": -0.5, "modes": [{"frequency_cm-1": 73, "symmetry": "A″", "allowed_in": "Raman and infrared", "gruneisen_parameter": -0.5, "slope_cm-1_per_GPa": -0.4, "kinetic_energy_and_motion": "Cu 67%, Se 23%"}, {"frequency_cm-1": 74, "symmetry": "A′", "allowed_in": "Raman and infrared", "gruneisen_parameter": -0.5, "slope_cm-1_per_GPa": -0.4, "kinetic_energy_and_motion": "Cu 69%, Se 18%"}, {"frequency_cm-1": 101, "symmetry": "A″", "allowed_in": "Raman and infrared", "gruneisen_parameter": 1.3, "slope_cm-1_per_GPa": 1.7, "kinetic_energy_and_motion": "Cu 81%"}, {"frequency_cm-1": 104, "symmetry": "A′", "allowed_in": "Raman and infrared", "gruneisen_parameter": 0.6, "slope_cm-1_per_GPa": 0.8, "kinetic_energy_and_motion": "Cu 49%, Se 28%, Al 16%"}, {"frequency_cm-1": 126, "symmetry": "A″", "allowed_in": "Raman and infrared", "gruneisen_parameter": 0.8, "slope_cm-1_per_GPa": 1.4, "kinetic_energy_and_motion": "Cu 44%, Se 33%, Al 17%"}, {"frequency_cm-1": 130, "symmetry": "A′", "allowed_in": "Raman and infrared", "gruneisen_parameter": 0.9, "slope_cm-1_per_GPa": 1.6, "kinetic_energy_and_motion": "Cu 45%, Al 24%, S 21%"}, {"frequency_cm-1": 168, "symmetry": "A″", "allowed_in": "Raman and infrared", "gruneisen_parameter": 1.6, "slope_cm-1_per_GPa": 3.3, "kinetic_energy_and_motion": "Se 56%, Cu 31%"}, {"frequency_cm-1": 172, "symmetry": "A′", "allowed_in": "Raman and infrared", "gruneisen_parameter": 1.66, "slope_cm-1_per_GPa": 3.6, "kinetic_energy_and_motion": "Se 53%, Cu 30%"}, {"frequency_cm-1": 184, "symmetry": "A″", "allowed_in": "Raman and infrared", "gruneisen_parameter": 2.31, "slope_cm-1_per_GPa": 5.3, "kinetic_energy_and_motion": "Se 77%, Cu 22%"}, {"frequency_cm-1": 186, "symmetry": "A′", "allowed_in": "Raman and infrared", "gruneisen_parameter": 1.97, "slope_cm-1_per_GPa": 4.6, "kinetic_energy_and_motion": "Se 60%, Cu 24%"}, {"frequency_cm-1": 237, "symmetry": "A″", "allowed_in": "Raman and infrared", "gruneisen_parameter": 1.26, "slope_cm-1_per_GPa": 3.8, "kinetic_energy_and_motion": "S 46%, Al 24%, Cu 17%; stretches Cu–S"}, {"frequency_cm-1": 258, "symmetry": "A′", "allowed_in": "Raman and infrared", "gruneisen_parameter": 1.4, "slope_cm-1_per_GPa": 4.5, "kinetic_energy_and_motion": "S 59%, Se 22%, Al 16%"}, {"frequency_cm-1": 269, "symmetry": "A″", "allowed_in": "Raman and infrared", "gruneisen_parameter": 1.42, "slope_cm-1_per_GPa": 4.8, "kinetic_energy_and_motion": "S 62%, Se 22%"}, {"frequency_cm-1": 275, "symmetry": "A′", "allowed_in": "Raman and infrared", "gruneisen_parameter": 2.09, "slope_cm-1_per_GPa": 7.2, "kinetic_energy_and_motion": "S 80%, Cu 16%; stretches Cu–S"}, {"frequency_cm-1": 289, "symmetry": "A″", "allowed_in": "Raman and infrared", "gruneisen_parameter": 1.39, "slope_cm-1_per_GPa": 5.0, "kinetic_energy_and_motion": "S 66%, Se 16%, Al 15%; stretches Cu–S"}, {"frequency_cm-1": 344, "symmetry": "A′", "allowed_in": "Raman and infrared", "gruneisen_parameter": 1.36, "slope_cm-1_per_GPa": 5.9, "kinetic_energy_and_motion": "Al 74%, Se 26%"}, {"frequency_cm-1": 368, "symmetry": "A″", "allowed_in": "Raman and infrared", "gruneisen_parameter": 1.06, "slope_cm-1_per_GPa": 4.9, "kinetic_energy_and_motion": "Al 86%"}, {"frequency_cm-1": 399, "symmetry": "A′", "allowed_in": "Raman and infrared", "gruneisen_parameter": 1.24, "slope_cm-1_per_GPa": 6.2, "kinetic_energy_and_motion": "Al 67%, S 30%; stretches Al–S"}, {"frequency_cm-1": 405, "symmetry": "A″", "allowed_in": "Raman and infrared", "gruneisen_parameter": 1.47, "slope_cm-1_per_GPa": 7.5, "kinetic_energy_and_motion": "S 52%, Al 46%; stretches Al–S"}, {"frequency_cm-1": 427, "symmetry": "A″", "allowed_in": "Raman and infrared", "gruneisen_parameter": 1.35, "slope_cm-1_per_GPa": 7.3, "kinetic_energy_and_motion": "Al 66%, S 34%; stretches Al–S"}, {"frequency_cm-1": 430, "symmetry": "A′", "allowed_in": "Raman and infrared", "gruneisen_parameter": 1.5, "slope_cm-1_per_GPa": 8.1, "kinetic_energy_and_motion": "S 51%, Al 49%; stretches Al–S"}], "bulk_modulus_GPa": 80, "percent_change_of_axes_for_1_percent_of_volume": {"a": 0.36, "b": 0.35, "c": 0.32}}, "ground_state": {"method": "r²SCAN", "program": "dft", "energy_above_hull_meV_per_atom": 5, "magnetic_order": "none"}, "notes_on_the_results": {"notes": ["A separate calculation of its harmonic spectrum, by frozen waves, found no imaginary mode at its own wavevectors."]}, "run_times": {"this_property": ["r²SCAN relaxation in a fixed cell, 7 runs (8 atoms, 245 k-points): from 10 s (1 step) to 27 s (4 steps) on 16 vCPUs (AMD EPYC), summing to 2.1 min.", "r²SCAN DFPT Γ-point phonons with their ground state, 3 runs (8 atoms, 100 k-points): 21 to 33 s each on 16 vCPUs (Intel Xeon), summing to 85 s.", "Together these used 57 vCPU-minutes."]}}